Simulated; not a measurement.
{"formula": "Bi3AsS3", "space_group": "P2_1/m", "property": "relaxed structure and formation energy", "method": {"name": "r²SCAN+rVV10", "program": "dft", "known_error": "On layered crystals in our tests, it missed measured formation enthalpies by 0.08 eV per atom and volumes by 1.9% on average. Its competing phases and elements may have used any of our builds. Put on one zero, their energies agreed within 0.13 meV per atom in nine of ten, but about one magnetic run in fifty ended in another state."}, "notes": ["The hull is built from a list of measured and predicted phases of these elements, in the same method. Most of those were relaxed by a learned potential and then loosely by DFT, which in a few left the potential's cell as it was.", "Without spin–orbit coupling, which lowers free atoms of Tl, Pb, Bi and Po, the cohesive energy is too high.", "A label such as Bi1 counts that element's sites, in the structure's order.", "The formation energy is relative to rhombohedral Bi, grey As and orthorhombic S₈.", "Our list of phases has no other structure of this formula, so none was compared.", "Without spin–orbit coupling, the gap in r²SCAN+rVV10 of a compound of Pb, Bi or Po can be far wider than the real one, as it is in PbTe and Bi₂Te₃.", "With spin–orbit coupling a gap in r²SCAN+rVV10 is usually too narrow, so it needn't be nearer the real one than the gap without."], "caution": "Some of these results are doubtful; see the notes after them.", "values": {"formation_energy_eV_per_atom": -0.271, "energy_above_hull_meV_per_atom": 66, "cohesive_energy_eV_per_atom": 3.12, "band_gap_eV": 0.55, "gap_is_direct": false, "least_direct_gap_eV": 0.56, "density_g_per_cm3": 6.99, "volume_Å3_per_atom": 27.09, "magnetic_order": "none", "formation_energy_with_spin_orbit_eV_per_atom": -0.161, "band_gap_with_spin_orbit_eV": 0.0, "states_at_fermi_level_with_spin_orbit_per_eV_per_atom": null, "dimensions_of_bonding": 2, "is_polar": false, "nearest_neighbours_Å": {"Bi–S": 2.57, "Bi–As": 2.86}, "neighbours": {"Bi1": "4 S (1 at 2.60, 2 at 2.98 and 1 at 3.09 Å) and 2 As at 2.86 Å [BiS₄As₂ octahedron, uneven bonds, angles 87 to 95°]", "Bi2": "3 S (1 at 2.57 and 2 at 2.79 Å) and 3 As (2 at 2.99 and 1 at 3.30 Å)", "Bi3": "6 S (2 at 2.82, 2 at 2.87 and 2 at 3.31 Å) and 1 As at 2.88 Å", "As": "6 Bi at 2.86 to 3.30 Å", "S1 and S3": "4 Bi (3 at 2.57 to 2.87 and 1 at 3.31 Å)", "S2": "5 Bi (2 at 2.79, 2 at 2.98 and 1 at 3.09 Å)"}, "lowest_mixture_of_other_formulas": [{"formula": "Bi2S3", "space_group": "Pnma", "share_of_atoms": 0.714, "formation_energy_eV_per_atom": -0.454, "structure_is_from": "the Materials Project"}, {"formula": "BiAs", "space_group": "R3m", "share_of_atoms": 0.286, "formation_energy_eV_per_atom": -0.046, "structure_is_by_analogy": true}], "energy_above_that_mixture_meV_per_atom": 66}, "structure": {"cell": {"a": 8.153, "b": 4.124, "c": 11.46, "beta": 100.09}, "sites": [["Bi", "2e", 0.093, 0.25, 0.3542], ["Bi", "2e", 0.6017, 0.25, 0.352], ["Bi", "2e", 0.7271, 0.25, 0.9003], ["As", "2e", 0.663, 0.25, 0.6447], ["S", "2e", 0.0447, 0.25, 0.1235], ["S", "2e", 0.1647, 0.25, 0.628], ["S", "2e", 0.5217, 0.25, 0.1249]], "relaxed_in": "r²SCAN+rVV10", "before_relaxation": {"source": "a calculated one from the Alexandria database", "space_group": "P2_1/m", "cell": {"a": 8.474, "b": 4.125, "c": 11.679, "beta": 93.31}, "sites": [["Bi", "2e", 0.1311, 0.25, 0.3517], ["Bi", "2e", 0.6411, 0.25, 0.3573], ["Bi", "2e", 0.6569, 0.25, 0.883], ["As", "2e", 0.6319, 0.25, 0.6282], ["S", "2e", 0.1198, 0.25, 0.1264], ["S", "2e", 0.1431, 0.25, 0.6209], ["S", "2e", 0.5816, 0.25, 0.1301]]}}, "notes_on_the_results": {"notes": ["DFT reaches this structure both by itself and after a learned potential has taken the relaxation's first steps. No distortion of lower symmetry was looked for, except any that an order of spins or orbitals brings, so the crystal may be unstable against one.", "The values with spin–orbit coupling rest on a further run, with no atom moved. All the others leave it out. In our tests on four compounds of Pb, formation energies lay 0.12 eV per atom below measured enthalpies on average without the coupling, and 0.03 below with it. Its states at the Fermi level have no value with spin–orbit coupling, since the mesh of k-points doesn't resolve so few.", "With a gap as narrow as this crystal's, r²SCAN+rVV10 can put the wrong valley lowest, as it does in Ge.", "The crystal's relaxation moved far from the starting structure.", "Through its 2 As and 4 S, Bi1 shares edges with 10 Bi, and corners with 5 Bi (Bi–S/As–Bi 138 to 177°). Through its 3 As and 3 S, Bi2 shares edges with 10 Bi, and corners with 6 Bi (Bi–S/As–Bi 136 to 178°). Through its 1 As and 6 S, Bi3 shares edges with 10 Bi, and corners with 3 Bi.", "The strongest bonds, judged by their lengths, form layers, and the shortest contact between those is Bi–S at 3.31 Å.", "No moments survive from a start with parallel spins.", "The band gap is indirect, from a point near k = (0.1, 0, −0.29) to a point near k = (0.08, 0, −0.18). At their nearest, the two edges' k-points lie 0.06 Å⁻¹ apart. The least direct gap lies at a point near k = (0.08, 0, −0.21). Here k is in the reciprocal axes of the conventional cell.", "With spin–orbit coupling any gap is at most 0.04 eV."]}, "run_times": {"relaxation_and_ground_state": ["The learned potential PET-MAD, first guess at the structure, which DFT may not use (14 atoms): 14 s on 4 vCPUs (Intel Xeon).", "r²SCAN+rVV10 single point, 3 runs (14 atoms): from 9 s (30 k-points) to 16 s (24 k-points, spin-polarised) on 4 vCPUs (AMD EPYC), summing to 40 s.", "r²SCAN+rVV10 relaxation, 4 runs (14 atoms): from 11 s (24 k-points, 7 steps) to 19 s (48 k-points, 11 steps) on 16 vCPUs (AMD EPYC), summing to 58 s.", "r²SCAN+rVV10 single point with band energies, 5 runs (14 atoms, 60 k-points): from 7 s (bands at 12 k-points) to 19 s (bands at 122 k-points) on 16 vCPUs (AMD EPYC), summing to 58 s.", "r²SCAN+rVV10+SOC single point with band energies, 2 runs (14 atoms, 30 k-points): 18 s (bands at 17 k-points) and 75 s (with a search for the band edges over many further k-points) on 16 vCPUs (AMD EPYC).", "r²SCAN+rVV10+SOC single point with density of states (14 atoms, 48 k-points, 384-point k-mesh for the density of states): 4.9 min on 16 vCPUs (AMD EPYC).", "Together these used 2.3 vCPU-hours."]}}